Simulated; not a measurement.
{"formula": "Cs2SbI5", "space_group": "I4mm", "property": "Bader charges", "method": {"name": "r²SCAN+rVV10, with Bader's analysis of the density", "program": "our DFT code", "known_error": "In our tests on over 100 crystals, our DFT code's and VASP's mean charges of an element differed by 0.01 e in the median, and by about 0.3 e at most, in perchlorates, where our DFT code's match a calculation with all the electrons."}, "notes": ["Sites are numbered by element in the order of the structure's list, and are given only where an element's atoms differ by 0.05 e or more.", "A Bader charge is not an oxidation state: in a salt it's usually smaller, and in an alloy it also counts how the atoms share the space.", "Our own script averages the atoms' charges, and gives any maximum of the density on a bond between two like atoms of a non-metal or metalloid to those atoms.", "The values leave out spin–orbit coupling.", "The remaining notes are on the crystal's structure and ground state.", "The gap of a halide in r²SCAN+rVV10 is typically 25 to 35% too narrow, by our tests.", "With spin–orbit coupling a gap in r²SCAN+rVV10 is usually too narrow, so it needn't be nearer the real one than the gap without."], "values": {"mean_charges_e": {"Cs": 0.84, "Sb": 1.01, "I": -0.54}, "charges_of_unlike_sites_e": {"I1": -0.36, "I2": -0.58}, "mean_basin_volumes_Å3": {"Cs": 41.2, "Sb": 26.9, "I": 51.7}}, "structure": {"cell": {"a": 8.641, "c": 10.438}, "sites": [["Cs", "4b", 0, 0.5, 0], ["Sb", "2a", 0, 0, 0.2492], ["I", "2a", 0, 0, 0.9869], ["I", "8c", 0.2474, 0.2474, 0.2494]], "relaxed_in": "r²SCAN+rVV10", "starting_structure": "a calculated one from the Alexandria database"}, "ground_state": {"method": "r²SCAN+rVV10", "program": "our DFT code", "energy_above_hull_meV_per_atom": 43, "magnetic_order": "none"}, "notes_on_the_results": {"notes": ["The basins leave out 6% of the cell, where the density is under 0.001 electrons per bohr³."]}, "run_times": {"this_property": ["Our DFT code, r²SCAN+rVV10 single point with Bader charges (8 atoms, 5×5×5 k-mesh): 34 s on 4 vCPUs (Intel Xeon)."]}}